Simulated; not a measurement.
{"formula": "Rb3NpSb3Se8", "space_group": "R-3m", "property": "band gap", "method": {"name": "HSE06, without phonons or spin–orbit coupling", "program": "dft", "known_error": "We have no test on such magnets, and in our tests on four magnetic dioxides of actinides HSE06 missed the measured gap by 0.3 eV on average."}, "notes": ["Whether the gap is direct is judged in the zone of the magnetic cell, which is twice as large as the crystal's primitive cell and folds its bands.", "Spin–orbit coupling, which is left out, splits a partly filled f shell, and may change this gap markedly.", "The remaining notes are on the crystal's structure and ground state.", "A partly filled 5f shell has several states in r²SCAN, and a calculation can end in one that is up to 0.1 eV per atom above the lowest, with another gap and another ranking of the magnetic orders.", "The ground state's moments on neptunium are the spins alone, without the orbital moments that spin–orbit coupling brings. The real moments on neptunium, and their order, may be quite different, or they may vanish.", "r²SCAN puts the filled 5f levels of neptunium too high and the empty ones too low, so the real gap may be much wider than r²SCAN's.", "r²SCAN+rVV10 can choose the wrong magnetic order, or give one to a crystal that really has none."], "structure": {"cell": {"a": 8.334, "c": 24.14}, "sites": [["Rb", "9d", 0.5, 0, 0.5], ["Np", "3a", 0, 0, 0], ["Sb", "9e", 0.5, 0, 0], ["Se", "6c", 0, 0, 0.2667], ["Se", "18h", 0.164, 0.836, 0.0646]], "relaxed_in": "r²SCAN+rVV10", "starting_structure": "a calculated one from the Alexandria database"}, "values": {"band_gap_eV": 1.44, "gap_type": "indirect", "least_direct_gap_eV": 1.52, "band_gap_with_spin_orbit_eV": null}, "ground_state": {"method": "r²SCAN+rVV10", "program": "dft", "energy_above_hull_meV_per_atom": 31, "band_gap_eV": 0.98, "band_gap_with_spin_orbit_eV": 0.96, "magnetic_order": "antiferromagnetic"}, "notes_on_the_results": {"notes": ["HSE06 with spin–orbit coupling isn't set up here for magnets. The change that the coupling makes in r²SCAN+rVV10 would leave a gap of 1.43 eV, but what it does to this partly filled shell there needn't hold in HSE06.", "The remaining notes are on the crystal's structure and ground state.", "The spins lie 8.3 Å or more apart and hardly couple, so they would be paramagnetic at all but the lowest temperatures."]}, "run_times": {"this_property": ["HSE06 single point with band energies, 2 runs (30 atoms, 8 k-points, bands at 6 k-points, spin-polarised): 24 to 30 min each on 32 vCPUs (Intel Xeon).", "PBEsol+U single point, 2 runs (30 atoms, 4 k-points, spin-polarised): 54 s to 2.0 min each on 4 vCPUs (Intel Xeon).", "PBEsol+U search for the lowest filling of the orbitals (30 atoms, 4 k-points, spin-polarised, light settings): 5.9 min on 16 vCPUs (Intel Xeon).", "Together these used 31 vCPU-hours."]}}